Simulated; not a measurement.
{"formula": "TeSe3O9", "space_group": "Cc", "property": "elastic stiffness", "method": {"name": "r²SCAN, from the stresses under strains of about 1% with the atoms relaxed, at 0 K", "program": "dft", "known_error": "In our tests of r²SCAN on semiconductors and insulators without moments, the bulk modulus was typically 6% from the measured one (167 crystals), and the shear modulus 4%, mostly too high (57)."}, "notes": ["The constants are the independent ones, in Voigt's notation, with x along a and y in the plane of a and b.", "The first three moduli are a polycrystal's, as Hill's means of Reuss's and Voigt's bounds, and they give the sound speeds and the Debye temperature. The hydrostatic bulk modulus is a single crystal's, in the limit of zero pressure. The minimum conductivity is Cahill's estimate of what vibrations alone would carry in the same solid fully disordered, at high temperature, and isn't the crystal's.", "An elastically stable crystal can still have unstable vibrations.", "The values leave out spin–orbit coupling.", "The remaining notes are on the crystal's structure and ground state.", "The gap in r²SCAN is typically 20 to 30% too narrow, by our tests."], "caution": "The crystal's structure or ground state is in some doubt; see the notes after the results.", "values": {"bulk_modulus_GPa": 21.8, "shear_modulus_GPa": 19.3, "young_modulus_GPa": 44.7, "poisson_ratio": 0.16, "elastically_stable": true, "elastic_constants_GPa": {"C11": 45.3, "C12": 5.8, "C13": 21.3, "C22": 34.5, "C23": 11.9, "C33": 55.7, "C44": 27.6, "C55": 25.9, "C66": 22.4, "C15": 3.1, "C25": 11.0, "C35": -6.7, "C46": 8.3}, "density_g_per_cm3": 4.37, "hydrostatic_bulk_modulus_GPa": 19.9, "bulk_modulus_bounds_GPa": [19.9, 23.7], "shear_modulus_bounds_GPa": [16.9, 21.6], "universal_anisotropy_index": 1.6, "bulk_over_shear_modulus": 1.13, "young_moduli_along_x_y_z_GPa": [35.8, 25.7, 37.7], "linear_compressibilities_along_x_y_z_per_TPa": [17.7, 29.2, 3.28], "longitudinal_sound_speed_km_per_s": 3.3, "transverse_sound_speed_km_per_s": 2.1, "mean_sound_speed_km_per_s": 2.31, "debye_temperature_K": 279, "minimum_lattice_thermal_conductivity_W_per_m_K": 0.69}, "structure": {"cell": {"a": 12.935, "b": 8.326, "c": 10.275, "beta": 135.71}, "sites": [["Te", "4a", 0, -0.0566, 0], ["Se", "4a", 0.074, 0.2531, 0.8427], ["Se", "4a", 0.1565, 0.2922, 0.2462], ["Se", "4a", 0.3238, 0.1433, 0.6599], ["O", "4a", 0.0299, 0.4193, 0.1717], ["O", "4a", 0.0587, 0.1014, 0.1817], ["O", "4a", 0.1019, 0.0631, 0.9497], ["O", "4a", 0.2004, 0.1573, 0.6852], ["O", "4a", 0.2494, 0.2951, 0.4947], ["O", "4a", 0.3125, 0.4926, 0.3046], ["O", "4a", 0.4665, 0.2447, 0.857], ["O", "4a", 0.4593, 0.1585, 0.3363], ["O", "4a", 0.451, 0.308, 0.1063]], "relaxed_in": "r²SCAN", "starting_structure": "a calculated one from the Alexandria database"}, "ground_state": {"method": "r²SCAN", "program": "dft", "energy_above_hull_meV_per_atom": 96, "magnetic_order": "none"}, "notes_on_the_results": {"notes": ["The remaining notes are on the crystal's structure and ground state.", "The crystal's relaxation moved far from the starting structure."]}, "run_times": {"this_property": ["r²SCAN relaxation in a fixed cell for the elastic constants, 9 runs (26 atoms, 48 k-points): from 95 s (4 steps) to 21 min (9 steps) on 4 vCPUs, summing to 55 min."]}}